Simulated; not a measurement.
{"series": "dissociative adsorption, as the crystal changes (reaction: Ga(C₂H₅)₃(g) → Ga(C₂H₅)₂* + C₂H₅*; face: (001)-β2(2×4); cover of the other sites: none; site: a threefold atom at the trench's edge and the dimer atom that it bears)", "what_changes": "the crystal", "about": "These values are gathered from the members' own records, and the series may have further members that aren't given here. A pair of members is compared in the methods that have both. The methods disagree on it if two put it in opposite orders, each by more than any stated margin, and it's otherwise too close to tell if one is within that margin. Signs are counted likewise. A percentage is null where the mean size is within the margin. Agreement between methods doesn't show that they're right.", "quantities": [{"quantity": "the adsorption energy, in eV", "methods_and_checks": ["Plane-wave PAW DFT on slabs in the DFT code, with no zero-point terms. A learned potential proposed the structures, r²SCAN+rVV10 converged them, and any other method is a single point on those. This sort of step missed our check against measurements. Against 3 measured activation energies of hydrides' and HCl's sticking on Si(001) and Ge(001), with zero-point terms added and the lowest of our mechanisms for each, r²SCAN+rVV10 was off by 0.33 eV on average (98% of their mean size), and too low in each. On the same structures the error was 0.26 eV (77%) in HSE06-D3(BJ), 0.21 eV (62%) in rev-vdW-DF2, 0.19 eV (57%) in RPBE. An apparent activation energy of sticking is only a rough measure of the saddle's energy from the gas. RPBE has no dispersion term, so can put a state that dispersion binds, as it does a large adsorbed molecule, far too high. The methods' agreement is therefore also counted without it."], "members": [{"member": "GaAs, at a threefold atom at the trench's edge and the dimer atom that it bears (bare Ga and bare As)", "note": "In its lowest product a fragment is also bonded to a further atom of the surface, and other members may have missed such a form.", "r²SCAN+rVV10": -1.14, "HSE06-D3(BJ)": -1.3, "rev-vdW-DF2": -0.83, "RPBE": 0.57, "ωB97M-V": -1.16}, {"member": "InAs, at a threefold atom at the trench's edge and the dimer atom that it bears (bare In and bare As)", "note": "In its lowest product a fragment is also bonded to a further atom of the surface, and other members may have missed such a form.", "r²SCAN+rVV10": -1.05, "HSE06-D3(BJ)": -1.19, "rev-vdW-DF2": -0.76, "RPBE": 0.39}], "agreement": {"margin": 0.03, "all methods but RPBE": {"on_each_member's_sign": {"agree": 2, "disagree": 0}, "on_each_pair's_order": {"agree": 1, "disagree": 0}}, "all methods": {"on_each_member's_sign": {"agree": 0, "disagree": 2}, "on_each_pair's_order": {"agree": 0, "disagree": 1}}, "HSE06-D3(BJ) against r²SCAN+rVV10": {"on_each_member's_sign": {"agree": 2, "disagree": 0}, "on_each_pair's_order": {"agree": 1, "disagree": 0}, "mean_difference": -0.15, "mean_absolute_difference_as_percent_of_the_mean_size": 13.7, "mean_absolute_difference_in_changes_between_members_as_percent_of_their_mean_size": 22.2}, "rev-vdW-DF2 against r²SCAN+rVV10": {"on_each_member's_sign": {"agree": 2, "disagree": 0}, "on_each_pair's_order": {"agree": 1, "disagree": 0}, "mean_difference": 0.3, "mean_absolute_difference_as_percent_of_the_mean_size": 27.4, "mean_absolute_difference_in_changes_between_members_as_percent_of_their_mean_size": 22.2}, "RPBE against r²SCAN+rVV10": {"on_each_member's_sign": {"agree": 0, "disagree": 2}, "on_each_pair's_order": {"agree": 0, "disagree": 1}, "mean_difference": 1.57, "mean_absolute_difference_as_percent_of_the_mean_size": 143.8, "mean_absolute_difference_in_changes_between_members_as_percent_of_their_mean_size": 300.0}}}, {"quantity": "the reaction energy, in eV", "methods_and_checks": ["Plane-wave PAW DFT on slabs in the DFT code, with no zero-point terms. A learned potential proposed the structures, r²SCAN+rVV10 converged them, and any other method is a single point on those. This sort of step missed our check against measurements. Against 3 measured activation energies of hydrides' and HCl's sticking on Si(001) and Ge(001), with zero-point terms added and the lowest of our mechanisms for each, r²SCAN+rVV10 was off by 0.33 eV on average (98% of their mean size), and too low in each. On the same structures the error was 0.26 eV (77%) in HSE06-D3(BJ), 0.21 eV (62%) in rev-vdW-DF2, 0.19 eV (57%) in RPBE. An apparent activation energy of sticking is only a rough measure of the saddle's energy from the gas. RPBE has no dispersion term, so can put a state that dispersion binds, as it does a large adsorbed molecule, far too high. The methods' agreement is therefore also counted without it."], "members": [{"member": "GaAs, at a threefold atom at the trench's edge and the dimer atom that it bears (bare Ga and bare As)", "note": "In its lowest product a fragment is also bonded to a further atom of the surface, and other members may have missed such a form.", "r²SCAN+rVV10": -1.85, "HSE06-D3(BJ)": -2.1, "rev-vdW-DF2": -1.55, "RPBE": -0.4, "ωB97M-V": -1.9}, {"member": "InAs, at a threefold atom at the trench's edge and the dimer atom that it bears (bare In and bare As)", "note": "In its lowest product a fragment is also bonded to a further atom of the surface, and other members may have missed such a form.", "r²SCAN+rVV10": -1.48, "HSE06-D3(BJ)": -1.72, "rev-vdW-DF2": -1.2, "RPBE": -0.14}], "agreement": {"margin": 0.03, "all methods but RPBE": {"on_each_member's_sign": {"agree": 2, "disagree": 0}, "on_each_pair's_order": {"agree": 1, "disagree": 0}}, "all methods": {"on_each_member's_sign": {"agree": 2, "disagree": 0}, "on_each_pair's_order": {"agree": 1, "disagree": 0}}, "HSE06-D3(BJ) against r²SCAN+rVV10": {"on_each_member's_sign": {"agree": 2, "disagree": 0}, "on_each_pair's_order": {"agree": 1, "disagree": 0}, "mean_difference": -0.245, "mean_absolute_difference_as_percent_of_the_mean_size": 14.7, "mean_absolute_difference_in_changes_between_members_as_percent_of_their_mean_size": 2.7}, "rev-vdW-DF2 against r²SCAN+rVV10": {"on_each_member's_sign": {"agree": 2, "disagree": 0}, "on_each_pair's_order": {"agree": 1, "disagree": 0}, "mean_difference": 0.29, "mean_absolute_difference_as_percent_of_the_mean_size": 17.4, "mean_absolute_difference_in_changes_between_members_as_percent_of_their_mean_size": 5.4}, "RPBE against r²SCAN+rVV10": {"on_each_member's_sign": {"agree": 2, "disagree": 0}, "on_each_pair's_order": {"agree": 1, "disagree": 0}, "mean_difference": 1.4, "mean_absolute_difference_as_percent_of_the_mean_size": 83.8, "mean_absolute_difference_in_changes_between_members_as_percent_of_their_mean_size": 29.7}}}]}